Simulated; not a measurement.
{"film": "amorphous In–Ge oxide (In:Ge = 5:1)", "defect": "one added H", "series": "Added H atoms in amorphous In–Ge oxide (In:Ge = 5:1), from site to site", "method": "Plane-wave PAW DFT in our DFT code, at the one k-point (¼, ¼, ¼) and at the film's own fixed lattice. r²SCAN found the structures, with the middle of a smooth cutoff at 330 eV in the searches and then at 540 eV. HSE06, DD-PBE0 and HISS are single points at those structures, at 510 eV. DD-PBE0 has 1/ε∞ = 0.26 of exact exchange, by the film's calculated ε∞, and HISS is a double range-separated hybrid. An even number of electrons was relaxed without spin, and then tested for a lower magnetic state in r²SCAN, but in the hybrids only at saddles with a narrow gap. \"HSE06, relaxed\" is no single point, but has each structure converged again in HSE06. At each charge DFT relaxed starting structures about the site, and for a full shell that stayed there a learned potential proposed more. The lowest form at the site was taken, which needn't be the lowest in the cell. Where hops were searched, it then settled, step by step, into any lower minimum that it reaches with its electrons kept, either over less than 0.2 eV or, if that minimum is no hop away, by a way no higher than its lowest hop. Values are for the settled form unless they say otherwise. H was searched throughout one sphere, of radius 3.5 Å about an O, so its forms lie at different places. At +1 it's a hydroxyl. At −1 it was searched as H⁻ on metal, and separately as a hydroxyl beside two electrons that metals trap within 4.2 Å of the H, and a level takes the lower of those in each method unless it says otherwise. That second search mostly began by drawing two metals together as the O between them made way, or by making room for a lone pair on any Sn, Sb or Ge. It had no learned potential, hops or settling, so how fast its form arises is unknown, and charge 0 wasn't started from it. A hop moves an O or H by over 1.5 Å to another site, or changes what an H is bonded to. It keeps any trapped electrons at every minimum and saddle on its way, and in r²SCAN has a barrier back of at least 0.15 eV. Its barrier is r²SCAN's highest saddle over the start, with no zero-point energy or correction for images. Where it has several, those within 0.1 eV of that one were tested too, and some lower ones, as where its prefactor is large. Its rate adds the waiting time over any of them that lengthens the wait by a quarter or more in some method. An untested one may still be the slowest. A rate is along that one way, and counts no time in any minimum but the start. A hop's end may fall further. A single hop may be undone, so these aren't the activation energies of diffusion. Climbing-image nudged elastic bands (NEBs) ran towards the likeliest neighbouring minima. A saddle was sought at each hump, and any that converged was relaxed down both sides, until saddles, or NEBs with no hump, joined the two ends, or a few rounds had run. The lowest hops found are given, with each sort of end in turn. Rates are from harmonic transition-state theory with quantum modes and no thermal expansion, times Skodje and Truhlar's tunnelling factor for a parabolic barrier. A prefactor is one saddle's rate divided by exp(−barrier/kT), so it includes the zero-point energy, which the barrier leaves out. Every method's rate has r²SCAN's prefactor, in which any other mode within 15 cm⁻¹ of zero counts as 15. The modes are the whole cell's, at the lower cutoff. Structures and charges are r²SCAN's. A metal counts as bonded to O and to H within 2.65 and 2.45 Å for In and 2.35 and 2.1 Å for Ge. A bond to O is broken or made if it passes that by 0.15 Å on both sides. Coordinates are in Å from the O, the vacant site, the H or the middle of two H.", "film's_making": "The film is modelled by 6 cubic and periodic cells of 155 atoms, with no surface and no hydrogen of their own. They're fully oxidised (In at +3, Ge at +4), so no cation dopes them, and they have no carriers. A learned potential cooled each from a melt, at 30 K/ps from 1,900 to 700 K, at no pressure. Its cations began mixed at random, and cells so small can't show whether they would separate. 1 more of this film's cells was dropped for beginning to crystallise. r²SCAN relaxed the cells to zero pressure, though a cube keeps a shear stress, mostly of 1 to 2 GPa, and aged them: it put a vacancy (neutral, and +2) or a proton at each O, or a hydride beside each metal atom, relaxed, undid that and relaxed again, and kept forms that were over 0.04 eV lower with no O–O or metal–metal bond. A wider search can still find lower ones. A sputtered or ALD film isn't made so, and its structure may differ.", "known_errors": "A random sample of defects was repeated, across some tens of amorphous oxides of In or Sn with various other cations. At the same structures, 55 r²SCAN barriers differed in VASP by 0.04 eV (root mean square; 5% of their mean). Against the RPA at the same structures, 227 barriers differed by 14% of their mean in r²SCAN, 8% in HSE06, 7% in DD-PBE0 and 18% in HISS (root mean squares). On average r²SCAN's were 7% lower, and HISS's 7% higher. The following tests are of the same methods in amorphous In–Ga–Zn oxides, and not in this film. At 34 sites r²SCAN's search was repeated with twice the effort and another seed. Of their 50 lowest barriers, 37 stayed within 0.05 eV. The rest moved by a median of 24%, and three several-fold, mostly as the defect began in another form. At the full cutoff and with opposite finite differences, 12 hops' r²SCAN prefactors moved by 0.08 of a decade (root mean square; 20%), but the harmonic approximation itself wasn't tested. Converged again in cells eight times as large, in r²SCAN at the lower cutoff, 61 barriers moved by 0.10 eV (root mean square; 12% of their mean), and most where the defect rearranges the film widely. Nine more had saddles whose filled level lay over r²SCAN's conduction edge or within 0.3 eV of it, and at least four of those ionised. Even with their electrons kept at the defect, the nine fell by 25% on average (17% in HSE06 at those structures), and two by over 75%. ", "lab_check": "Nothing that this method gives for defects in this film has been checked against measurements. Against six measured amorphous oxides with Sn or Mg, HSE06's gaps were on average 31% too narrow, and HISS's and DD-PBE0's 12 and 15% off (root mean squares). What follows is of the same method in oxides of In, Ga and Zn alone. We found no measurement of single hops in a film, or of H⁻'s, so only H⁺'s long-range diffusion was tested. For H⁺ in crystalline In₂O₃, HSE06's diffusivity at 450 °C was 6 times the measured one, within our bar of 30 times, but its activation energy was 44% (0.21 eV) too high, which misses our bar of 25%. In amorphous InGaZnO₄, HSE06's diffusivity (a geometric mean of eight cells) was off from four measured ones by a factor of 12 (from the logarithms' root mean square), within the bar of 30, being about 12 times too low at 100 °C and 19 times too high at 400. Its activation energy was 54% (0.44 eV) over the slope through those four, which misses the bar of 25%, and the other methods' were 46 to 68% over. The search was widened after the first comparison, in which HSE06 had a factor of 14 and 61%. The four are from one study, by way of a later paper's figure, of films rich in H whose ratio we took to be 1:1:1, and don't lie on one line: deuterium's slope up to 200 °C is 0.89 eV, and H's from 300 °C is 1.29. In crystalline ZnO, where we set no bar as measured slopes disagree, HSE06's diffusivity at 300 °C was about 85 times two measured ones, which traps may lower. Models of films' anneals and transistors' drift that were built on like calculations have missed their tests against measurements.", "cell": {"atoms": "In50 Ge10 O95", "side_Å": 12.77, "film's_density_g/cm³": 6.45}, "site": "cell 5, site 82, an O that was chosen at random, apart from its cell's others", "charges": [{"charge": "+1", "start": {"hydrogen_is": "a hydroxyl", "hydrogen": [{"nearest_O_Å": 0.993, "next_O_Å": 1.66, "between_those_O_Å": 2.64, "nearest_O's_metals": "In at 2.13 Å (6 O), In at 2.19 Å (5 O), In at 2.29 Å (6 O)", "Bader_charge_e": 0.61}]}, "search": "18 relaxations at neighbouring places, 32 NEBs and 45 saddles", "hops": [{"hop": "the proton moves to another O", "saddles_on_the_way": 1, "H_moves_Å": [2.06], "film's_change": {"furthest_move": "In by 0.48 Å", "bonds_broken": "1 In–O", "bonds_made": "1 In–O"}, "saddle": {"its_unstable_mode_moves_most": "H", "hydrogen": [{"nearest_O_Å": 1.193, "next_O_Å": 1.24, "between_those_O_Å": 2.37, "nearest_O's_metals": "In at 2.11 Å (5 O), In at 2.14 Å (6 O), In at 2.34 Å (6 O)", "Bader_charge_e": 0.61}], "atoms_within_3.5_Å_of_the_moving_H_xyz": "H 0.00 0.00 0.00; O -0.57 -0.89 -0.56; O 0.45 0.59 0.99; In -1.21 -0.66 1.69; O 1.89 0.27 -1.42; In 1.36 -1.75 -0.88; In -0.36 2.50 0.81; O -0.37 2.22 -1.41; O -2.22 1.27 1.29; Ge 1.00 1.54 -2.21; O -0.02 -2.32 1.94; In 2.40 0.45 1.82; O 2.55 -1.52 0.90; In -2.48 -1.37 -1.31", "imaginary_wavenumber_cm⁻¹": 935}, "end": {"hydrogen_is": "a hydroxyl", "hydrogen": [{"nearest_O_Å": 0.974, "next_O_Å": 2.24, "between_those_O_Å": 3.21, "nearest_O's_metals": "In at 2.18 Å (5 O), In at 2.24 Å (6 O), In at 2.44 Å (6 O)", "Bader_charge_e": 0.58}]}, "end_over_the_start_eV": {"r²SCAN": 0.18, "HSE06": 0.18, "DD-PBE0": 0.18, "HISS": 0.18, "HSE06, relaxed": 0.17}, "barrier_eV": {"r²SCAN": 0.58, "HSE06": 0.59, "DD-PBE0": 0.6, "HISS": 0.65, "HSE06, relaxed": 0.59}, "barrier's_range_across_methods": {"eV": 0.08, "percent_of_their_mean": 13}, "zero-point_change_eV": -0.13, "rates": {"100 °C": {"prefactor_THz": 430.0, "log10_of_the_rate_per_second": {"r²SCAN": 6.8, "HSE06": 6.6, "DD-PBE0": 6.5, "HISS": 5.8, "HSE06, relaxed": 6.6}, "range_in_decades": 1.0, "H's_rate_over_D's": 4.8}, "250 °C": {"prefactor_THz": 120.0, "log10_of_the_rate_per_second": {"r²SCAN": 8.5, "HSE06": 8.4, "DD-PBE0": 8.3, "HISS": 7.8, "HSE06, relaxed": 8.4}, "range_in_decades": 0.7, "H's_rate_over_D's": 2.9}, "400 °C": {"prefactor_THz": 63.0, "log10_of_the_rate_per_second": {"r²SCAN": 9.5, "HSE06": 9.4, "DD-PBE0": 9.3, "HISS": 8.9, "HSE06, relaxed": 9.4}, "range_in_decades": 0.6, "H's_rate_over_D's": 2.3}}}, {"hop": "the proton moves to another O", "saddles_on_the_way": 1, "H_moves_Å": [2.93], "film's_change": {"furthest_move": "O by 0.49 Å"}, "saddle": {"its_unstable_mode_moves_most": "H", "hydrogen": [{"nearest_O_Å": 0.96, "next_O_Å": 2.06, "between_those_O_Å": 2.86, "nearest_O's_metals": "In at 2.08 Å (6 O), In at 2.13 Å (6 O)", "Bader_charge_e": 0.58}], "atoms_within_3.5_Å_of_the_moving_H_xyz": "H 0.00 0.00 0.00; O -0.86 0.31 -0.30; O 1.28 -1.60 -0.28; In 2.22 0.04 0.99; In -2.54 -0.93 0.13; In -0.04 -1.85 -2.00; O 0.60 0.07 -2.68; O 1.08 -0.77 2.42; In -1.55 2.27 -0.46; O -1.34 -2.53 0.70; O 2.61 1.28 -0.57; O -1.46 0.99 2.50; In 0.44 -2.59 1.76; O 1.46 2.07 2.09; O -2.14 -1.69 -1.85; O 0.19 3.45 -0.22", "imaginary_wavenumber_cm⁻¹": 310}, "end": {"hydrogen_is": "a hydroxyl", "hydrogen": [{"nearest_O_Å": 1.035, "next_O_Å": 1.46, "between_those_O_Å": 2.49, "nearest_O's_metals": "In at 2.09 Å (5 O), In at 2.14 Å (5 O), In at 2.34 Å (6 O)", "Bader_charge_e": 0.61}]}, "end_over_the_start_eV": {"r²SCAN": -0.21, "HSE06": -0.25, "DD-PBE0": -0.25, "HISS": -0.27, "HSE06, relaxed": -0.26}, "barrier_eV": {"r²SCAN": 0.75, "HSE06": 0.75, "DD-PBE0": 0.75, "HISS": 0.73, "HSE06, relaxed": 0.73}, "barrier's_range_across_methods": {"eV": 0.02, "percent_of_their_mean": 2}, "zero-point_change_eV": -0.05, "rates": {"100 °C": {"prefactor_THz": 100.0, "log10_of_the_rate_per_second": {"r²SCAN": 3.9, "HSE06": 3.9, "DD-PBE0": 3.9, "HISS": 4.2, "HSE06, relaxed": 4.1}, "range_in_decades": 0.2, "H's_rate_over_D's": 1.5}, "250 °C": {"prefactor_THz": 93.0, "log10_of_the_rate_per_second": {"r²SCAN": 6.8, "HSE06": 6.8, "DD-PBE0": 6.8, "HISS": 6.9, "HSE06, relaxed": 6.9}, "range_in_decades": 0.2, "H's_rate_over_D's": 1.3}, "400 °C": {"prefactor_THz": 93.0, "log10_of_the_rate_per_second": {"r²SCAN": 8.4, "HSE06": 8.4, "DD-PBE0": 8.4, "HISS": 8.5, "HSE06, relaxed": 8.5}, "range_in_decades": 0.1, "H's_rate_over_D's": 1.3}}}, {"hop": "the proton moves to another O", "saddles_on_the_way": 1, "H_moves_Å": [2.3], "film's_change": {"furthest_move": "O by 0.49 Å"}, "saddle": {"its_unstable_mode_moves_most": "H", "hydrogen": [{"nearest_O_Å": 1.239, "next_O_Å": 1.26, "between_those_O_Å": 2.43, "nearest_O's_metals": "In at 2.11 Å (6 O), In at 2.17 Å (6 O), In at 2.24 Å (6 O)", "Bader_charge_e": 0.6}], "atoms_within_3.5_Å_of_the_moving_H_xyz": "H 0.00 0.00 0.00; O 1.21 0.28 -0.03; O -1.05 -0.39 0.57; In 0.88 -0.87 1.72; O -0.17 -1.03 -2.07; In -2.27 1.29 0.27; O -0.62 2.57 0.52; In 1.89 -0.26 -2.01; O 0.59 -2.68 0.53; In 1.39 2.20 1.11; Ge -1.05 0.30 -2.75; O 0.61 1.08 2.79; O 0.30 1.49 -2.68; In -0.75 -2.89 -1.21; O -2.40 1.00 -1.92; In -2.74 -1.71 1.20", "imaginary_wavenumber_cm⁻¹": 1246}, "end": {"hydrogen_is": "a hydroxyl", "hydrogen": [{"nearest_O_Å": 0.983, "next_O_Å": 1.99, "between_those_O_Å": 2.77, "nearest_O's_metals": "In at 2.17 Å (5 O), In at 2.23 Å (6 O), In at 2.35 Å (6 O)", "Bader_charge_e": 0.59}]}, "end_over_the_start_eV": {"r²SCAN": 0.35, "HSE06": 0.3, "DD-PBE0": 0.29, "HISS": 0.25, "HSE06, relaxed": 0.29}, "barrier_eV": {"r²SCAN": 1.16, "HSE06": 1.23, "DD-PBE0": 1.24, "HISS": 1.33, "HSE06, relaxed": 1.21}, "barrier's_range_across_methods": {"eV": 0.17, "percent_of_their_mean": 14}, "zero-point_change_eV": -0.16, "rates": {"100 °C": {"prefactor_THz": 18000.0, "log10_of_the_rate_per_second": {"r²SCAN": 0.6, "HSE06": -0.4, "DD-PBE0": -0.5, "HISS": -1.7, "HSE06, relaxed": -0.1}, "range_in_decades": 2.3, "H's_rate_over_D's": 7.2}, "250 °C": {"prefactor_THz": 3100.0, "log10_of_the_rate_per_second": {"r²SCAN": 4.3, "HSE06": 3.6, "DD-PBE0": 3.5, "HISS": 2.7, "HSE06, relaxed": 3.8}, "range_in_decades": 1.6, "H's_rate_over_D's": 3.4}, "400 °C": {"prefactor_THz": 1400.0, "log10_of_the_rate_per_second": {"r²SCAN": 6.5, "HSE06": 5.9, "DD-PBE0": 5.9, "HISS": 5.2, "HSE06, relaxed": 6.1}, "range_in_decades": 1.3, "H's_rate_over_D's": 2.5}}, "notes": ["Its prefactor is unusually large, as the modes are much softer at the saddle. The harmonic rate may be too high."]}]}, {"charge": "−1", "start": {"hydrogen_is": "H on metal", "hydrogen": [{"nearest_O_Å": 2.45, "its_metals": "In at 1.81 Å (5 O), In at 2.24 Å (6 O)", "Bader_charge_e": -0.43}]}, "search": "22 relaxations at neighbouring places, 12 NEBs and 21 saddles", "ionising": "It can give electrons to the conduction band, as it becomes a hydroxyl. In r²SCAN the lowest such way found has its top 0.63 eV over the start. That is only an upper bound, and has no rate, since the band lies well over its true edge at this k-point.", "hops": "None with a converged saddle and its electrons trapped all the way was found within about 2.5 eV, which doesn't show that there is none."}], "note_on_the_runs": "A run of rough relaxations has up to four, with the time of all and the steps of the longest.", "run_times": ["rough r²SCAN relaxations of a search, in our DFT code, 11 runs (156 atoms): 247 to 1,324 s each on 4 vCPUs (AMD EPYC, Intel Xeon).", "rough r²SCAN bands, with their saddles and descents, in our DFT code, 44 runs (156 atoms): 271 to 8,901 s each on 4 vCPUs (AMD EPYC, AMD EPYC 9755, Intel Xeon).", "r²SCAN saddle search and single point, in our DFT code, 4 runs (156 atoms): 173 to 562 s each on 8 vCPUs (AMD EPYC, Intel Xeon).", "single points in HSE06, DD-PBE0, HISS, with the search for lower states, in our DFT code, 6 runs (156 atoms): 38 to 41 s each on one H100.", "HSE06 saddle search and single point, in our DFT code, 3 runs (156 atoms): 28 to 33 s each on one H100.", "r²SCAN relaxation and single point, in our DFT code, 3 runs (156 atoms): 194 to 326 s each on 8 vCPUs (AMD EPYC, Intel Xeon).", "HSE06 relaxation and single point, in our DFT code, 3 runs (156 atoms): 21 to 25 s each on one H100.", "the whole cell's rough r²SCAN force constants, by finite differences, in our DFT code, 4 runs (156 atoms): 145 to 165 s each on one H100."]}